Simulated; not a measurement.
{"stack_from_the_bottom_up": "Mo(110) | about 3 F atoms per nm² | Mo(110)", "subject": "The electrical resistance and the adhesion of a join that holds foreign atoms, such as an etch, a precursor or the air leaves, as at the floor of a via in a chip's wiring.", "series": ["Conductors on both sides of about 3 F atoms per nm² (what changes is the conductor)", "F between two crystals of Mo(110) (what changes is its amount)", "About 3 foreign atoms per nm² between two crystals of Mo(110) (what changes is their element)"], "method": {"structure": "Plane-wave PAW r²SCAN in our DFT code, at 0 K, with a smooth cutoff centred on 570 eV and no spin–orbit coupling. The slab has 81 atoms and 56 Å², with vacuum beyond it and a dipole correction. Its crystals share one plane lattice, at which each bulk was relaxed along the normal. Each lead's outer planes keep that bulk's spacing, and the upper ones move as one block. The rest was relaxed with 14 k-points in the plane and 0.2 eV of Gaussian smearing, without spin.", "search": "The learned potentials PET-MAD-XS and PET-MAD proposed forms, in 900 relaxations and short anneals. Those varied each crystal's translation and twin, the foreign atoms' places, and the number of each lead's atoms at its face (by whole formula units), which come from or go to its bulk. 4 of 4 independent searches ended within 0.01 J/m² of PET-MAD's lowest. r²SCAN relaxed 11 forms, and the lowest that kept both leads' crystals whole is given. The faces, their orientation and the repeat were chosen, and the foreign atoms were kept at the join and from forming a gas's molecules, so their loss wasn't tried.", "resistance": "Landauer transmission at zero bias between two semi-infinite perfect crystals, from plane-wave PAW DFT in our DFT code, in r²SCAN, PBEsol and LAK (the meta-GGA of Lebeda, Aschebrock and Kümmel), all on one structure. The junction's potential comes from a slab of 161 atoms, with about 15 Å or more of each crystal, k-points that span 38 Å or more, a Gaussian smearing of 0.1 eV and no search for lower electronic states. Each crystal's potential comes from a bulk run of its own. The plane waves fade out smoothly around 570 eV in r²SCAN, 510 eV in PBEsol and 570 eV in LAK. The conductance per area, G, is averaged over the electrons' energies at 300 K, with the atoms at rest, and is summed over 666 inequivalent k-points in r²SCAN, which the program refined. With G₁ and G₂ the perfect crystals' ballistic conductances, the specific resistance is 1/G − (1/G₁ + 1/G₂)/2, a formula that takes the arriving electrons' directions to be randomised. 1 fΩ m² is 10⁻¹⁵ Ω m².", "adhesion": "The work of separation is the least that was found for a cut at the join, with the foreign atoms free to take any place on either face, so a fast crack may need more. The leads' atoms only relax after each such move, though that can rebuild a face. None comes from or goes to the bulk on parting, so the faces keep any vacancies of the join. The potentials relaxed 755 partings, and r²SCAN their best 6. Those came from two independent searches, whose works agreed within 0.01 J/m². They tried other places for the foreign atoms only in cuts that ran among them or within about a plane of the nearest, though then from any depth, and only relaxed the other cuts. Each half keeps the stack's plane lattice, and was shaken and relaxed by r²SCAN, with no other search for reconstructions. The energies are single points with 32 k-points and 0.15 eV of smearing, extrapolated to none, each with a search for lower electronic states, which tries other magnetic orders in r²SCAN only. PBEsol and RPBE use r²SCAN's structures, scaled evenly to their own mean volume of the two leads."}, "checks_and_errors": {"resistance": "This method missed its lab check. On sharp joins of 27 pairs of elemental metals, the main method differed from the resistances measured in cold, mostly sputtered multilayers by a factor of 1.8 on average, with 16 too high, and several off by over threefold. A magnet counted by a quarter of the sum of its two spins' resistances. Without the 4 pairs that mix most in those samples the mean factor was 1.6. Where two pairs' measurements differ by over 75%, it ordered them rightly 83% of the time. Through a layer of h-BN it was many orders of magnitude under the one measurement, whose transferred sheet may not have been in clean contact. We found no usable measurement for a conducting liner, a residue or a compound's join. As a second code, SIESTA with TBtrans repeated 88 of our smaller junctions in PBEsol, on the same structures and by the same formula. Of those, 53 had a liner or residue, and 81 were drawn at random. It gave no result on 2 more. It hadn't finished 2 more. Our DFT code's whole resistance differed from SIESTA's by a median 1.9%, and by at most 17%.", "adhesion": "Works of adhesion missed our lab check, on 12 similar pairs, nearly all with Cu. Clean cells at 0 K differed from the measurements, most of which were made hot, by 99% of their size on average (10 too high).", "our_tests_of_these_stacks": "In 12 stacks, longer leads with refined k-points moved the resistance by under 4%, but by 9% through graphene. In eight, denser k-points moved the work by under 1%. The structure is far less sure. Nearly tied forms have differed twofold in resistance. In ten such joins a repeat of 1.6 to 2 times the area, with nearly the same amount, changed the resistance by a median 11% and by up to 33%. It changed the work by a median 11% and by up to 43%, except that the weakest join's doubled. Those changes include any misses of the searches. In 12 drawn at random, a search of twice the effort from another seed ended over 0.01 J/m² lower twice and higher twice, by up to 0.09 J/m² (about 4% of a typical work). ", "limits": "A join with foreign atoms is in the lowest form that was found with the conductors' faces free to rearrange, and not as a process would leave it. Leads of one conductor are aligned or twinned, so their clean join has no ordinary grain boundary and little or no resistance, whereas two conductors' has its own. The repeat is too small for wide islands. Semilocal functionals can make an oxide or a halide conduct too well."}, "layers_in_r²SCAN": {"lower Mo": {"crystal": "bcc", "surface_cells": 8, "principal_strains_in_the_plane_percent": [0.0, 0.0], "strain_along_the_normal_percent": 0.0}, "F": {"atoms": {"F": 2}, "atoms_per_nm2": 3.6, "range_of_their_heights_A": 0.0}, "upper Mo": {"crystal": "bcc", "surface_cells": 8, "principal_strains_in_the_plane_percent": [0.0, 0.0], "strain_along_the_normal_percent": 0.0, "least_angle_between_its_closest_rows_and_those_of_the_crystal_below_deg": 0}, "the_conductor's_atoms_at_the_join_beyond_two_perfect_faces": -1}, "resistance": {"by_method": {"r²SCAN": {"specific_resistance_fOhm_m2": 0.384, "conductance_per_fOhm_m2": 0.8008, "perfect_crystal's_ballistic_conductance_per_fOhm_m2": 1.16, "percent_of_channels_reflected": 30.7, "program's_estimate_of_the_k_sum's_error_in_the_conductance_percent": 0.8}, "PBEsol": {"specific_resistance_fOhm_m2": 0.37, "conductance_per_fOhm_m2": 0.8277, "perfect_crystal's_ballistic_conductance_per_fOhm_m2": 1.19, "percent_of_channels_reflected": 30.7, "change_in_the_resistance_on_every_other_k_point_percent": 5.3}, "LAK": {"specific_resistance_fOhm_m2": 0.409, "conductance_per_fOhm_m2": 0.7665, "perfect_crystal's_ballistic_conductance_per_fOhm_m2": 1.12, "percent_of_channels_reflected": 31.4, "change_in_the_resistance_on_every_other_k_point_percent": 6.0}}, "range_across_methods_as_percent_of_their_mean": 10.0, "what_it_adds_to_a_via_of_10_by_10_nm_in_r²SCAN_ohm": 3.84}, "adhesion": {"the weakest cut": {"work_of_separation_J_m2": {"r²SCAN": 4.08, "PBEsol": 4.27, "RPBE": 3.27}, "F_atoms_on_each_half": {"lower": 2, "upper": 0}, "outer_layers_of_each_relaxed_half_ending_at_its_face": {"lower": "8 Mo / 7 Mo / 2 F", "upper": "8 Mo / 8 Mo"}, "work_functions_of_the_parted_faces_in_r²SCAN_eV": {"lower half": 4.63, "upper half": 4.52}}}, "other_low_forms": [{"r²SCAN_energy_over_the_given_form_J_m2": 0.028, "r²SCAN_specific_resistance_fOhm_m2": 0.4}, {"r²SCAN_energy_over_the_given_form_J_m2": 0.115, "r²SCAN_specific_resistance_fOhm_m2": 0.491}], "with_copper_for_comparison": {"Cu(111) | about 3 F atoms per nm² | Cu(111)": {"specific_resistance_fOhm_m2": {"r²SCAN": 0.25, "PBEsol": 0.247, "LAK": 0.255}, "work_of_separation_J_m2": {"r²SCAN": 2.35, "PBEsol": 2.46, "RPBE": 1.5}, "notes": ["On parting, 1 Cu of the leads moved by over 1 Å (up to 2.6), and the work includes whatever that rebuilding gains."]}}, "bonds_and_charges_in_r²SCAN": {"F": {"its_atoms": {"F": {"atoms": 2, "mean_bader_charge_e": -0.78}}, "their_neighbours": {"F-F": {"shortest_A": 2.29}, "F-Mo": {"shortest_A": 2.12, "within_2.42_A": {"for_each_atom": 5.0, "mean_A": 2.29}}}, "the_leads'_atoms_within_its_range_of_heights": {"Mo": {"atoms": 2, "mean_bader_charge_e": 0.12}}, "the_leads'_atoms_that_it_touches_beyond_that_range": {"Mo": {"atoms": 8, "mean_bader_charge_e": 0.12}}}, "the leads' deeper relaxed planes": {"lower Mo": {"Mo": {"atoms": 14, "mean_bader_charge_e": 0.02}}, "upper Mo": {"Mo": {"atoms": 16, "mean_bader_charge_e": 0.02}}}, "net_bader_charge_e_per_nm2": {"F": -2.8}}, "notes": ["From the bottom up, the repeat's layers of atoms around the F are 8 Mo / 7 Mo + 2 F / 8 Mo, with 2.3 and 2.3 Å between their mean heights. The plane there that the fewest bonds between the leads' atoms cross has 87% as many as in the lower crystal, counting a bond as fading from 2.81 to 3.14 Å."], "structure": {"about": "The relaxed slab. Its first 16 atoms and its next 16 are perfect crystal, which the lower and the upper lead continue.", "cell_A": [[7.7178, 0.0, 0.0], [2.5726, 7.2764, 0.0], [0.0, 0.0, 34.0]], "atoms_A": [["Mo", 5.145, 3.638, 8.728], ["Mo", 5.145, 6.367, 8.728], ["Mo", 2.573, 1.819, 8.728], ["Mo", 2.573, 4.548, 8.728], ["Mo", 0.0, 0.0, 8.728], ["Mo", 7.718, 2.729, 8.728], ["Mo", 7.718, 5.457, 8.728], ["Mo", 5.145, 0.91, 8.728], ["Mo", 6.432, 4.548, 6.5], ["Mo", 3.859, 0.0, 6.5], ["Mo", 3.859, 2.729, 6.5], ["Mo", 3.859, 5.457, 6.5], ["Mo", 1.286, 0.91, 6.5], ["Mo", 1.286, 3.638, 6.5], ["Mo", 9.004, 6.367, 6.5], ["Mo", 6.432, 1.819, 6.5], ["Mo", 3.859, 2.729, 24.363], ["Mo", 3.859, 0.0, 24.363], ["Mo", 6.432, 4.548, 24.363], ["Mo", 6.432, 1.819, 24.363], ["Mo", 9.005, 6.367, 24.363], ["Mo", 1.287, 3.638, 24.363], ["Mo", 1.287, 0.909, 24.363], ["Mo", 3.859, 5.457, 24.363], ["Mo", 5.146, 3.638, 26.59], ["Mo", 5.146, 0.909, 26.59], ["Mo", 7.718, 5.457, 26.59], ["Mo", 7.718, 2.729, 26.59], ["Mo", 0.0, 0.0, 26.59], ["Mo", 2.573, 4.548, 26.59], ["Mo", 2.573, 1.819, 26.59], ["Mo", 5.146, 6.367, 26.59], ["Mo", 1.298, 0.83, 15.432], ["Mo", 1.376, 3.704, 15.428], ["Mo", 9.077, 6.327, 15.432], ["Mo", 6.359, 4.588, 15.432], ["Mo", 6.341, 7.211, 15.428], ["Mo", 3.847, 2.808, 15.432], ["Mo", 3.859, 5.457, 15.43], ["Mo", 2.573, 1.819, 13.2], ["Mo", 2.566, 4.542, 13.178], ["Mo", 2.595, 7.245, 13.159], ["Mo", 7.693, 2.713, 13.134], ["Mo", 7.718, 5.457, 13.197], ["Mo", 5.171, 0.926, 13.134], ["Mo", 5.123, 3.67, 13.159], ["Mo", 5.153, 6.373, 13.178], ["Mo", 3.852, 2.733, 10.948], ["Mo", 3.859, 5.457, 10.946], ["Mo", 1.293, 0.905, 10.948], ["Mo", 8.986, 3.625, 10.97], ["Mo", 9.007, 6.359, 10.95], ["Mo", 6.432, 1.819, 10.966], ["Mo", 6.429, 4.556, 10.949], ["Mo", 3.877, 0.013, 10.97], ["Mo", 2.59, 7.25, 17.702], ["Mo", 2.565, 4.542, 17.684], ["Mo", 2.572, 1.819, 17.66], ["Mo", 5.152, 6.373, 17.684], ["Mo", 5.127, 3.665, 17.702], ["Mo", 5.17, 0.925, 17.73], ["Mo", 7.718, 5.457, 17.663], ["Mo", 7.692, 2.713, 17.73], ["Mo", 1.294, 0.903, 19.909], ["Mo", 3.859, 5.457, 19.911], ["Mo", 3.851, 2.735, 19.91], ["Mo", 3.875, 0.013, 19.889], ["Mo", 6.427, 4.558, 19.908], ["Mo", 6.432, 1.819, 19.895], ["Mo", 9.008, 6.357, 19.908], ["Mo", 8.988, 3.626, 19.889], ["Mo", 2.573, 1.819, 22.129], ["Mo", 5.144, 6.365, 22.138], ["Mo", 5.147, 3.635, 22.136], ["Mo", 5.146, 0.91, 22.133], ["Mo", 7.718, 5.457, 22.128], ["Mo", 7.718, 2.728, 22.133], ["Mo", -0.002, 0.003, 22.136], ["Mo", 2.574, 4.55, 22.138], ["F", 5.497, 1.162, 15.426], ["F", 7.366, 2.477, 15.43]]}, "run_times": ["r²SCAN relaxation of a bulk crystal, in our DFT code (1 atoms): 5 s on 8 vCPUs (AMD EPYC).", "r²SCAN relaxation of the bulk crystals on their common plane lattice, in our DFT code (1 atoms): 8 s on 16 vCPUs (AMD EPYC).", "search for the stack's forms with the learned potentials PET-MAD-XS and PET-MAD, 4 runs (81 atoms): 932 to 1,072 s each on 16 vCPUs (AMD EPYC).", "r²SCAN relaxation of the stack, in our DFT code, 11 runs (80 to 82 atoms): 18 to 27 s each on one H200.", "r²SCAN single point of a strained bulk crystal, in our DFT code (1 atoms): 11 s on 16 vCPUs (AMD EPYC).", "r²SCAN single point, in our DFT code, 5 runs (40 to 81 atoms): 30 to 52 s each on one H200.", "search for the weakest cut with the learned potentials PET-MAD-XS and PET-MAD, 2 runs (81 atoms): 162 to 195 s each on 16 vCPUs (AMD EPYC).", "r²SCAN relaxation of one of the parted halves, in our DFT code, 8 runs (40 to 49 atoms): 9 to 16 s each on one H200.", "r²SCAN relaxation of one of the parted halves, in our DFT code, 4 runs (32 to 34 atoms): 67 to 79 s each on 16 vCPUs (AMD EPYC).", "PBEsol relaxation of a bulk crystal, in our DFT code (1 atoms): 7 s on 8 vCPUs (AMD EPYC).", "PBEsol single point, in our DFT code, 3 runs (40 to 81 atoms): 14 to 29 s each on one H200.", "RPBE relaxation of a bulk crystal, in our DFT code (1 atoms): 7 s on 8 vCPUs (AMD EPYC).", "RPBE single point, in our DFT code, 3 runs (40 to 81 atoms): 18 to 23 s each on one H200.", "r²SCAN transmission in our DFT code, 4 runs (161 atoms): 82 to 300 s each on one H200.", "PBEsol transmission in our DFT code (161 atoms): 75 s on one H200.", "LAK transmission in our DFT code (161 atoms): 99 s on one H200."]}